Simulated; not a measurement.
{"formula": "ScZr2ZnN", "space_group": "P4/mmm", "property": "optical response and colour of a metal", "method": {"name": "r²SCAN", "program": "dft", "known_error": "In our tests on 21 metals, its reflectance near 633 nm missed the measured one by 4 percentage points in the median, but by 19 to 28 in copper, TiN and AuAl₂, and in an earlier test by 38 in VN."}, "notes": ["The spectrum is that of independent particles, without local fields or spin–orbit coupling. The free electrons' damping isn't calculated, but taken as 0.1 eV. The transitions between bands are smeared by 0.1 eV, and their lifetimes, which would smooth peaks and dips, are left out.", "A reflectance is a flat surface's at normal incidence, and the colour is that of its mirror reflection in daylight. They and ε are means over polarisations. The film is free-standing and has that mean ε, and the sunlight is AM1.5G. The sphere is far smaller than the wavelength, and a value for a range is a mean over photon energy. The dip is the lowest clear local minimum from 390 to 750 nm, and its place is only rough.", "The lowest plasmon is taken as the first energy at which ε₁ rises through zero with an ε₂ under 2, or under 5 if that zero is sharp. The strongest peak of energy loss can lie far higher."], "values": {"unscreened_plasma_energy_of_free_electrons_eV": 3.84, "polarisation_of_plasmon_and_onset": "none, as they are those of the mean ε", "lowest_plasmon_eV": 4.65, "interband_onset_eV": null, "width_of_clear_window_above_plasmon_eV": 0.0, "reflectance_percent": {"450 nm": 56, "550 nm": 50, "633 nm": 49, "650 nm": 48}, "permittivity_at_633_nm": {"ε1": 9.3, "ε2": 20}, "dip_in_reflectance": {"wavelength_nm": 670, "reflectance_percent": 48}, "interband_ε2": {"0.5 eV": 1.5, "0.75 eV": 4.7, "1 eV": 14, "1.25 eV": 24, "1.5 eV": 20, "2 eV": 20, "3 eV": 16, "5 eV": 6.1}, "colour_CIELAB": {"L*": 76, "a*": 0, "b*": -6, "C*": 6}, "sunlight_absorbed_by_an_opaque_piece_percent": 49, "daylight_through_a_10_nm_film_percent": 21, "width_of_hyperbolic_range_eV": 0.0, "absorption_of_a_small_sphere_in_water_um2_per_um3": {"400 to 700 nm": 12, "700 to 1350 nm": 4.4}, "mean_interband_ε2_from_800_to_2500_nm": 13}, "structure": {"cell": {"a": 4.439, "c": 4.355}, "sites": [["Sc", "1a", 0, 0, 0], ["Zr", "2e", 0, 0.5, 0.5], ["Zn", "1c", 0.5, 0.5, 0], ["N", "1b", 0, 0, 0.5]], "relaxed_in": "r²SCAN", "starting_structure": "a calculated one from the Alexandria database"}, "ground_state": {"method": "r²SCAN", "program": "dft", "energy_above_hull_meV_per_atom": 63, "magnetic_order": "none"}, "notes_on_the_results": {"notes": ["The mean ε₁ first rises through zero at 0.71 eV, but with an ε₂ of 7.9 that is too damped to count as a plasmon. The lowest zero that is sharp, or has little loss, is the plasmon at 4.65 eV. By axis, the lowest plasmons are: none under 8 eV (a zero at 0.69 eV is too damped) across c and 4.58 eV (a zero at 0.76 eV is too damped) along c.", "Up to 8 eV, the mean ε₂ of the transitions between bands has local peaks of 24 at 1.3 eV, 24 at 2.5 eV, 10 at 4.0 eV and 11 at 6.0 eV. It is already over 1 at 0.3 eV, the lowest energy that is looked at, so no onset is given. It is over 1 at the plasmon, so no clear window, in which it would stay under 1, opens there.", "At 633 nm, depending on the polarisation, it reflects 47% across c and 51% along c, a contrast of 4 points.", "Between 0.5 and 5 eV, a small sphere of it in water absorbs with its most prominent peak at 4.48 eV, where its cross-section for each volume is 78 μm² per μm³ and ε is −1.0 + 4.6i for the polarisation that absorbs most. The sphere's plasmon needs ε₁ near −3.5 and a small ε₂.", "From 3.71 eV to 4.05 eV, ε₁ is negative for one polarisation and positive for another, and that is the widest of several such stretches. But to count as hyperbolic it has to be larger in size than ε₂ in both, and no such range is 0.05 eV wide. Within that stretch it comes nearest at 3.91 eV, where ε is 1.5 + 9.2i across c and −1.6 + 9.4i along c."]}, "run_times": {"this_property": ["r²SCAN single point with independent-particle optics (5 atoms, 686 k-points, 69 bands, k·p interpolation between the k-points): 32 s on 4 vCPUs (AMD EPYC)."]}}